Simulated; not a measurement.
{"formula": "CaMgPd2Ge2", "space_group": "P-3m1", "property": "Bader charges", "method": {"name": "r²SCAN, with Bader's analysis of the density", "program": "our DFT code", "known_error": "In our tests on over 100 crystals, our DFT code's and VASP's mean charges of an element differed by 0.01 e in the median, and by about 0.3 e at most, in perchlorates, where our DFT code's match a calculation with all the electrons."}, "notes": ["A Bader charge is not an oxidation state: in a salt it's usually smaller, and in an alloy it also counts how the atoms share the space.", "Our own script averages the atoms' charges, and gives any maximum of the density on a bond between two like atoms of a non-metal or metalloid to those atoms.", "Electrons between the atoms, as in an electride, count as an atom's unless the density has a maximum there."], "structure": {"cell": {"a": 4.331, "c": 6.988}, "sites": [["Ca", "1a", 0, 0, 0], ["Mg", "1b", 0, 0, 0.5], ["Pd", "2d", "1/3", "2/3", 0.331], ["Ge", "2d", "1/3", "2/3", 0.7191]], "relaxed_in": "r²SCAN", "starting_structure": "a calculated one from the Alexandria database"}, "values": {"mean_charges_e": {"Ca": 1.44, "Mg": 1.62, "Pd": -1.06, "Ge": -0.47}, "mean_basin_volumes_Å3": {"Ca": 14.5, "Mg": 5.6, "Pd": 23.8, "Ge": 22.9}}, "ground_state": {"method": "r²SCAN", "program": "our DFT code", "energy_above_hull_meV_per_atom": 10, "magnetic_order": "none"}, "run_times": {"this_property": ["Our DFT code, r²SCAN single point with Bader charges (6 atoms, 972 k-points): 21 s on 4 vCPUs (AMD EPYC)."]}}